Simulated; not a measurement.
{"formula": "Cs2ZnSn", "space_group": "Cmcm", "property": "effective masses", "method": {"name": "r²SCAN without spin–orbit coupling or phonons, as the bare bands' conductivity masses, averaged over each edge's carriers at 300 K", "program": "Our DFT code and BoltzTraP2 26.3.1", "known_error": "In our tests against HSE06 with spin–orbit coupling, r²SCAN's mean masses were 8% off for the electrons of 12 semiconductors and 13% off for the holes of nine, which were mostly too light."}, "notes": ["A carrier's mass is the harmonic mean over directions.", "The distance to the next band is the least at one k-point, among the states within 0.1 eV of the edge."], "structure": {"cell": {"a": 12.083, "b": 8.257, "c": 7.077}, "sites": [["Cs", "8g", 0.1645, 0.3384, 0.25], ["Zn", "4a", 0, 0, 0], ["Sn", "4c", 0, 0.7727, 0.25]], "relaxed_in": "r²SCAN", "starting_structure": "a calculated one from the Open Quantum Materials Database"}, "values": {"electron_mass_mₑ": 0.73, "electron_masses_by_direction_mₑ": {"along a": 0.53, "along b": 0.65, "along c": 1.5}, "electron_density_of_states_mass_mₑ": 0.96, "effective_density_of_conduction_states_at_300_K_per_cm3": 2.4e+19, "conduction_bottom_at": "Γ", "distance_to_the_next_conduction_band_eV": 0.23, "hole_mass_mₑ": 1.4, "hole_masses_by_direction_mₑ": {"along a": 0.82, "along c": 1.6, "along b": 3.5}, "hole_density_of_states_mass_mₑ": 1.5, "effective_density_of_valence_states_at_300_K_per_cm3": 4.8e+19, "valence_top_at": "Γ", "distance_to_the_next_valence_band_eV": 0.5}, "ground_state": {"method": "r²SCAN", "program": "our DFT code", "energy_above_hull_meV_per_atom": 0, "magnetic_order": "none"}, "repeats": [{"of": "a calculation of effective masses", "report": ["Carrier masses, on the structure that our DFT code relaxed, by BoltzTraP2 on VASP's bands in r²SCAN without spin–orbit coupling, whose gap is 0.87 eV. They are averaged over the carriers in all of a band edge's valleys at 300 K, with one relaxation time.", "Electrons, whose edge lies at Γ: 0.53 mₑ along a, 0.65 along b and 1.50 along c, with a harmonic mean of 0.73. Their density-of-states mass, with all bands and valleys, is 0.96 mₑ. At the edge's own wavevector, the next band lies 0.22 eV higher. Among the states within 0.1 eV of the edge, that vertical distance is no smaller.", "Holes, whose edge lies at Γ: 0.82 mₑ along a, 1.55 along c and 3.52 along b, with a harmonic mean of 1.40. Their density-of-states mass, with all bands and valleys, is 1.54 mₑ. At the edge's own wavevector, the next band lies 0.86 eV lower. Among the states within 0.1 eV of the edge, that vertical distance falls to about 0.50 eV.", "Each run chooses its own uniform k-mesh, which here has 150 points, so part of any difference from another run may be the mesh's."], "run_times": {"this_calculation": ["BoltzTraP2, band interpolation and Boltzmann transport (8 atoms, 7 bands, 531 irreducible k-points): 14 s on 4 vCPUs (AMD EPYC)."]}}], "notes_on_the_results": {"notes": ["The remaining notes are on the crystal's structure and ground state.", "At its size, the gap in r²SCAN is typically 20 to 40% too narrow, by our tests, and can be under half the real one."]}, "run_times": {"this_property": ["Our DFT code, r²SCAN single point with band energies, 2 runs (8 atoms, 72 k-points): 13 s (bands at 36 k-points) and 23 s (bands at 51 k-points) on 4 vCPUs (AMD EPYC).", "Our DFT code, r²SCAN single point with band energies, 4 runs (8 atoms, 72 k-points): from 11 s (bands at 210 k-points) to 19 s (bands at 320 k-points) on 16 vCPUs (AMD EPYC), summing to 55 s.", "BoltzTraP2, band interpolation and Boltzmann transport (8 atoms, 7 bands, 524 irreducible k-points): 14 s on 4 vCPUs (AMD EPYC).", "Together these used 18 vCPU-minutes."]}}